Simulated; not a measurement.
{"formula": "Sr3Cu2O6", "space_group": "I4/mmm", "property": "band gap", "method": {"name": "HSE06, without phonons or spin–orbit coupling", "program": "dft", "known_error": "In our tests on nine magnetic oxides of copper, HSE06's gap was always wider than the measured one, by 1.4 eV on average."}, "notes": ["Whether the gap is direct is judged in the zone of the magnetic cell, which is twice as large as the crystal's primitive cell and folds its bands.", "HSE06 can hold up moments and open a false gap in a compound of more than divalent copper that is really a metal.", "The remaining notes are on the crystal's structure and ground state.", "Without a U, r²SCAN can turn an insulating oxide or halide with moments into a metal.", "r²SCAN can give a metal moments that are too large, or that the real one lacks, and can choose the wrong order."], "structure": {"cell": {"a": 3.844, "c": 19.873}, "sites": [["Sr", "2a", 0, 0, 0], ["Sr", "4e", 0, 0, 0.1791], ["Cu", "4e", 0, 0, 0.401], ["O", "4e", 0, 0, 0.3035], ["O", "8g", 0, 0.5, 0.0861]], "relaxed_in": "r²SCAN", "starting_structure": "a calculated one from the Alexandria database"}, "values": {"band_gap_eV": 0.74, "gap_type": "indirect", "least_direct_gap_eV": 1.11, "sizes_of_the_largest_moments_within_atomic_spheres_μB": {"Cu": 0.89, "O": 0.38}}, "ground_state": {"method": "r²SCAN", "program": "dft", "energy_above_hull_meV_per_atom": 62, "band_gap_eV": 0.0, "magnetic_order": "antiferromagnetic"}, "notes_on_the_results": {"notes": ["The structure was relaxed as a metal's, since r²SCAN leaves it no gap."]}, "run_times": {"this_property": ["HSE06 single point with band energies, 2 runs (22 atoms, 75 k-points, spin-polarised): 1.8 min (bands at 5 k-points) and 2.0 min (bands at 10 k-points) on 16 vCPUs (AMD EPYC).", "PBEsol+U single point, 2 runs (22 atoms, 15 k-points, spin-polarised): 20 to 24 s each on 4 vCPUs (Intel Xeon).", "PBEsol+U search for the lowest filling of the orbitals (22 atoms, 15 k-points, spin-polarised, light settings): 15 s on 4 vCPUs (AMD EPYC).", "HSE06 single point with band energies (22 atoms, 75 k-points, bands at 10 k-points, spin-polarised): 12 min on 32 vCPUs (AMD EPYC).", "Together these used 7.6 vCPU-hours."]}}